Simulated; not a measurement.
{"formula": "BaSrCa2Au", "space_group": "P4/mmm", "property": "plasma frequency and Fermi velocity", "method": {"name": "r²SCAN", "program": "The DFT code and BoltzTraP2 26.3.1", "known_error": "In our tests on 28 metals, its plasma frequencies missed the measured ones by 13% in the median and were mostly too high, most of all in the magnets Fe and FeSn, at 1.7 and 2.6 times the measured."}, "notes": ["BoltzTraP2 interpolated the bands from 231 irreducible k-points. The sums over the Fermi surface are at 300 K, without spin–orbit coupling. The plasma frequency is Drude's, unscreened. All electrons are taken to have one mean free path λ, which isn't calculated. Correlations that make electrons heavier are left out."], "values": {"plasma_frequency_eV": 2.88, "rms_fermi_velocity_1e5_m_per_s": 4.41, "resistivity_times_mean_free_path_1e-16_ohm_m2": 27.7, "lowest_plasma_frequency_eV": 2.69, "highest_plasma_frequency_eV": 3.22, "resistivity_times_mean_free_path_along_best_axis_1e-16_ohm_m2": 21.2, "resistivity_times_mean_free_path_along_worst_axis_1e-16_ohm_m2": 32.7}, "structure": {"cell": {"a": 5.951, "c": 6.295}, "sites": [["Ba", "1a", 0, 0, 0], ["Sr", "1c", 0.5, 0.5, 0], ["Ca", "2e", 0, 0.5, 0.5], ["Au", "1b", 0, 0, 0.5]], "relaxed_in": "r²SCAN", "starting_structure": "a calculated one from the Alexandria database"}, "ground_state": {"method": "r²SCAN", "program": "dft", "energy_above_hull_meV_per_atom": 59, "magnetic_order": "none"}, "notes_on_the_results": {"notes": ["The plasma frequency is 2.69 eV in the ab plane and 3.22 along c, with a root mean square of 2.88. On their own k-mesh, these sums have 0.73 states per eV and atom at the Fermi level.", "The resistivity times λ is 32.7 × 10⁻¹⁶ Ω m² in the ab plane and 21.2 along c, with a harmonic mean of 27.7."]}, "run_times": {"this_property": ["r²SCAN single point with band energies, 2 runs (5 atoms, 200 k-points): 27 s (bands at 45 k-points) and 27 s (bands at 100 k-points) on 4 vCPUs (Intel Xeon).", "r²SCAN single point with band energies, 3 runs (5 atoms, 200 k-points): from 6 s (bands at 231 k-points) to 9 s (bands at 320 k-points) on 16 vCPUs (Intel Xeon), summing to 23 s.", "BoltzTraP2, band interpolation and Boltzmann transport, 3 runs (5 atoms, 5 bands): from 4 s (45 irreducible k-points) to 4 s (231 irreducible k-points) on 4 vCPUs (AMD EPYC), summing to 12 s.", "Together these used 11 vCPU-minutes."]}}